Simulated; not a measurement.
{"formula": "Si", "space_group": "Fd-3m", "property": "point defect", "of": {"defect": "interstitial Ti"}, "method": {"name": "r²SCAN supercell at one k-point, searched from several starting structures in PBEsol, corrected for its size, and set against HSE06's band edges, with the energies of the states that are stable or nearly so from a larger supercell of 128 atoms", "program": "VASP 6.6.1, with our DFT code for the band edges and the permittivity, and pydefect 0.10.1 for the correction", "known_error": "This sort of defect wasn't checked systematically, but donors' levels deeper than 0.1 eV were 0.4 eV from measured ones on average, and anion vacancies' 0.6 eV; formation energies were 0.5 eV off for Schottky and Frenkel pairs, nearly all in halides, and a like calculation of neutral oxygen vacancies was 0.8 eV off; those tests had no larger supercell."}, "caution": "Some of these results are doubtful; see the notes after them.", "values": {"host_band_gap_eV": 1.15, "stable_charges": [2, 1], "further_charges_may_be_stable": true, "transition_levels": [{"charges": "+2/+1", "above_valence_band_eV": 0.21, "below_conduction_band_eV": 0.94}], "formation_energy_with_fermi_level_at_valence_band_top_eV": {"+3": 2.37, "+2": 1.97, "+1": 2.18}, "formation_energy_with_fermi_level_in_mid_gap_eV": 2.75, "growth_for_these_energies": {"favours_the_defect": "most", "chemical_potentials_from_elements_at_0_K_eV": {"Ti": -1.64}, "in_equilibrium_with": ["solid TiSi₂ from the Materials Project"]}, "unpaired_electrons": {"+2": 2, "+1": 3}, "capture_of_a_carrier": {"charge_before": 2, "captures": "electron", "zero_phonon_line_eV": 0.94, "relaxation_energy_eV": 0.07, "mean_phonon_energy_meV": null, "huang_rhys_factor": null, "classical_barrier_to_nonradiative_capture_eV": null, "emission_peak_if_radiative_eV": 0.87, "emission_width_at_300_K_eV": 0.14}}, "measured": ["Measured on Si (Fd-3m): defect level above the valence band 0.25 eV (for Ti, double donor, H180 level, usually assigned to interstitial Ti).", "Measured on Si (Fd-3m): defect level above the valence band 0.26 eV (for Ti, double donor (+/++), tetrahedral interstitial Ti).", "Measured on Si (Fd-3m): defect level above the valence band 0.28 eV (for Ti, double donor, interstitial, activation energy).", "Measured on Si (Fd-3m): defect level above the valence band 0.25 eV (for Ti, double donor (+/2+), interstitial).", "Measured on Si (Fd-3m): defect level above the valence band 0.26 eV (for Ti, double donor (+/++), interstitial)."], "structure": {"origin_choice": 2, "cell": {"a": 5.444}, "sites": [["Si", "8a", 0.125, 0.125, 0.125]], "relaxed_in": "r²SCAN", "starting_structure": "a measured one from the Crystallography Open Database"}, "ground_state": {"method": "r²SCAN", "program": "our DFT code", "energy_above_hull_meV_per_atom": 0, "magnetic_order": "none"}, "notes_on_the_results": {"notes": ["Charges from +4 to −2 were calculated, in a supercell of 54 atoms whose images lie 11.5 Å apart. There, at one mean-value k-point, away from Γ, VASP relaxed 17 defect structures with PBEsol, and then, with r²SCAN, the best at each charge that the defect held. A relaxation stops, often at its first step in the second functional, once it is predicted to gain under 4 meV more in the first or 8 meV in the second, and that gain is counted. One that runs out of steps may have up to 50 meV left. The size correction (after Kumagai and Oba) uses a static permittivity of 11.7.", "Aligned by the mean electrostatic potential, HSE06's valence-band top lies 0.27 eV below r²SCAN's, and its conduction-band bottom 0.09 eV above r²SCAN's, whose gap is 0.79 eV with the supercell's settings. Unless it is said below, a deep level stays put while those edges move, so its depth changes by that edge's shift.", "With r²SCAN, VASP also relaxed the states that are stable or nearly so in a larger supercell, of 128 atoms whose images lie 15.4 Å apart, and corrected them likewise. That changed their energies by −0.03 eV at +2, −0.03 eV at +1, 0.00 eV at 0 and −0.13 eV at −1. The results include those changes, while the structures, the relaxation that follows a capture and any other state's energy are the first cell's. Counting from the valence-band top, the first cell alone gave (+2/+1) at 0.21 eV; (+1/0) at 1.09 eV. Not all of that is settled.", "At a charge of +2, with two unpaired electrons and 81% of the atoms' spin on one Ti, it has 10 Si at 2.46 to 2.83 Å. At a charge of +1, with three unpaired electrons and 79% of the atoms' spin on one Ti, it has 10 Si at 2.45 to 2.78 Å. At a charge of −1, with one unpaired electron and 75% of the atoms' spin on one Ti, it has 10 Si at 2.39 to 2.80 Å.", "From its element at 0 K, whatever else that would form, it costs 1.64 eV less.", "At a charge of +2 the defect can capture an electron from the conduction-band bottom, which frees 0.94 eV. The atoms then move, by 0.9 amu^½ Å in mass-weighted distance, and give 0.07 eV to phonons, so the emission peaks at 0.87 eV. They relax too little within the cell for the phonons' energy to be told from noise, but by a classical estimate the band is 0.14 eV wide at half its height at 300 K. As it came, that energy is 37 meV, for a Huang–Rhys factor of 1.8, which is only for information. The two states' parabolas cross 2.9 eV up, which is the classical barrier to capture without light. Any error in HSE06's gap passes into these energies. With so little relaxation the barrier can't be told from noise either. In our tests in GaN, this method's emission peaks were 0.15 to 0.9 eV too low.", "Where Ti has a partly filled d or f shell, its levels are less sure, since r²SCAN misplaces such a shell. That near the valence-band top, and at so high a charge, (+2/+1) may not lie in the gap at all, given the error of the correction for the cell's size.", "At a charge of −1, but for the move of the conduction-band bottom to HSE06's, electrons are bound hardly more deeply than in the perfect crystal, if at all, and may lie on the host. So that charge isn't counted. Whether a charge more negative than +1 is stable isn't known, since that turns on an energy that this method can't give.", "These numbers aren't settled, and are only for information. With the Fermi level at the valence-band top, the formation energy came out at 3.31 eV at a charge of 0, 4.37 eV at −1 and 6.15 eV at −2. Counted from the valence-band top, the runs put the level (+1/−1) at 1.09 eV.", "With the Fermi level at the valence-band top, the formation energy is 3.27 eV at a charge of +4. By these runs that charge is never stable, and in a larger cell the defect may not keep it.", "At a charge of +3, where it isn't stable, the last carriers may be the band's own, which only so small a cell holds near the defect. The size correction reaches 1.8 eV in the first supercell, so the energy at a charge of +3 is less sure. The level (+2/+1) lies inside r²SCAN's own valence band, and would leave the gap if it moved with that edge to HSE06's. Each charge's spin was chosen in PBEsol, at a k-point that splits degenerate levels, so a higher one may be the true one. Only the nearest neighbours are listed, so longer bonds may be left out.", "The remaining notes are on the crystal's structure and ground state.", "At its size, the gap in r²SCAN is typically 20 to 40% too narrow, by our tests, and can be under half the real one."]}, "run_times": {"this_property": ["Our DFT code, r²SCAN single point (2 atoms, 6×6×6 k-mesh): 5 s on 4 vCPUs (Intel Xeon).", "Our DFT code, HSE06 single point with band energies (2 atoms, 7×7×7 k-mesh, bands at 3 k-points): 4 s on 16 vCPUs (Intel Xeon).", "Our DFT code, r²SCAN single point with band energies (2 atoms, 432 k-points, bands at 4 k-points): 5 s on 4 vCPUs (Intel Xeon).", "Our DFT code, r²SCAN DFPT Γ-point phonons, permittivity and Born charges with their ground state (2 atoms, 7×7×7 k-mesh, 12×12×12 k-mesh for the density and further k-points of its own for the field's response): 14 s on 4 vCPUs (Intel Xeon).", "pydefect, finite-size charge corrections, 25 runs: 2 to 3 s each on 4 vCPUs, summing to 51 s.", "Its runs, timed or not, include those on the perfect crystal, and any on an element, but not those behind its hull of competing phases."]}}